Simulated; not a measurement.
{"series": "on several surfaces: TiCl₄ binds at X–H and loses Cl as HCl", "what_changes": "the surface", "about": "These values are gathered from the members' own records, and the series may have further members that aren't given here. A pair of members is compared in the methods that have both. The methods disagree on it if two put it in opposite orders, each by more than any stated margin, and it's otherwise too close to tell if one is within that margin. Signs are counted likewise. A percentage is null where the mean size is within the margin. Agreement between methods doesn't show that they're right.", "quantities": [{"quantity": "the barrier from the lowest earlier minimum on the surface to the saddle, in eV", "methods_and_checks": [{"for": ["4H-SiC(0001), with one H on each top Si atom"], "about": "Plane-wave PAW DFT on slabs in VASP 6.6.1, with no zero-point terms. A learned potential proposed the structures, r²SCAN+rVV10 converged them, and any other method is a single point on those. This sort of step hasn't been checked against measurements. Where 17 of our saddles' energies from the gas were set against experiments, mostly for small molecules on silicon and metals, r²SCAN+rVV10 was off by 0.38 eV on average (70% of their mean size), and too low in 16. On the same structures the error was 0.30 eV (55%) in rev-vdW-DF2, 0.28 eV (51%) in RPBE. These checks, and any counts of repeated searches, are from calculations in our DFT code, another code. On our DFT code's structures for 81 cases, VASP's barriers and energies differed from that code's by a mean 0.016 eV in r²SCAN+rVV10 (1.4% of their mean size), by 0.009 eV or less in HSE06-D3(BJ) and RPBE (under 1%), and by 0.031 eV in rev-vdW-DF2 (3%). In the 38 quickest of 64 cases that were repeated whole, r²SCAN+rVV10's values differed by a median 0.013 eV (1%). But three of those searches ended with another path or site, and had values up to fourfold, or 1.5 eV, apart. RPBE has no dispersion term, so can put a state that dispersion binds, as it does a large adsorbed molecule, far too high. The methods' agreement is therefore also counted without it. A value “on a cluster” is a hybrid's on the slab, corrected to the named method on a cluster that is cut from it, and so isn't independent of that hybrid's."}, {"for": ["4H-SiC(0001), with one OH on each top Si atom"], "about": "Plane-wave PAW DFT on slabs in VASP 6.6.1, with no zero-point terms. A learned potential proposed the structures, r²SCAN+rVV10 converged them, and any other method is a single point on those. This sort of step missed our check against measurements. Against 4 measured apparent activation energies, of silanes with silica's OH and of water with Al–CH₃, with zero-point terms added, r²SCAN+rVV10 was off by 0.27 eV on average (31% of their mean size), and too low in 2. On the same structures the error was 0.26 eV (30%) in HSE06-D3(BJ), 0.28 eV (33%) in rev-vdW-DF2, 0.48 eV (56%) in RPBE. Of 5 differences over 0.3 eV between those cases, r²SCAN+rVV10 had the right sign in 3, and was off by 0.45 eV (55%) on average. One reference was measured in supercritical CO₂, and one is our slope through two measured rates. No barrier of a metal precursor, or on a nitride, was checked. As a rough test of energies, one molecule's ligand exchanges in r²SCAN+rVV10 released this share of a whole cycle's measured heat, which includes the film's condensation: 72% for Al₂O₃. These checks, and any counts of repeated searches, are from calculations in our DFT code, another code. On our DFT code's structures for 81 cases, VASP's barriers and energies differed from that code's by a mean 0.016 eV in r²SCAN+rVV10 (1.4% of their mean size), by 0.009 eV or less in HSE06-D3(BJ) and RPBE (under 1%), and by 0.031 eV in rev-vdW-DF2 (3%). In the 38 quickest of 64 cases that were repeated whole, r²SCAN+rVV10's values differed by a median 0.013 eV (1%). But three of those searches ended with another path or site, and had values up to fourfold, or 1.5 eV, apart. RPBE has no dispersion term, so can put a state that dispersion binds, as it does a large adsorbed molecule, far too high. The methods' agreement is therefore also counted without it. A value “on a cluster” is a hybrid's on the slab, corrected to the named method on a cluster that is cut from it, and so isn't independent of that hybrid's."}, {"for": ["AlN(10-10), with one OH on each top Al and one H on each top N", "GaN(10-10), with one NH₂ on each top Ga and one H on each top N", "aminated monoclinic HfO₂(001), with 3.8 bridging NH₂ and 3.8 bridging OH per nm²", "amorphous HfO₂ with 6.7 OH per nm²", "chlorinated α-Al₂O₃(0001), with 5.1 terminal Cl and 5.1 bridging OH per nm²", "hydroxylated bixbyite In₂O₃(111), with 3.4 bridging OH per nm²", "hydroxylated monoclinic HfO₂(-111), with 2.3 terminal OH, 2.3 bridging OH and 2.3 H₂O per nm²", "hydroxylated monoclinic HfO₂(001), with 7.6 bridging OH per nm²", "hydroxylated monoclinic ZrO₂(-111), with 2.3 terminal OH, 2.3 bridging OH and 2.3 H₂O per nm²", "hydroxylated monoclinic ZrO₂(001), with 7.5 bridging OH per nm²", "hydroxylated wurtzite ZnO(0001), with 5.6 bridging OH per nm²", "hydroxylated α-Al₂O₃(0001), with 5.1 terminal OH and 5.1 bridging OH per nm²", "hydroxylated α-Al₂O₃(1-102), with 4.1 terminal OH and 4.1 bridging OH per nm²"], "about": "Plane-wave PAW DFT on slabs in VASP 6.6.1, with no zero-point terms. A learned potential proposed the structures, r²SCAN+rVV10 converged them, and any other method is a single point on those. This sort of step missed our check against measurements. Against 4 measured apparent activation energies, of silanes with silica's OH and of water with Al–CH₃, with zero-point terms added, r²SCAN+rVV10 was off by 0.27 eV on average (31% of their mean size), and too low in 2. On the same structures the error was 0.26 eV (30%) in HSE06-D3(BJ), 0.28 eV (33%) in rev-vdW-DF2, 0.48 eV (56%) in RPBE. Of 5 differences over 0.3 eV between those cases, r²SCAN+rVV10 had the right sign in 3, and was off by 0.45 eV (55%) on average. One reference was measured in supercritical CO₂, and one is our slope through two measured rates. No barrier of a metal precursor, or on a nitride, was checked. As a rough test of energies, one molecule's ligand exchanges in r²SCAN+rVV10 released this share of a whole cycle's measured heat, which includes the film's condensation: 72% for Al₂O₃. These checks, and any counts of repeated searches, are from calculations in our DFT code, another code. On our DFT code's structures for 81 cases, VASP's barriers and energies differed from that code's by a mean 0.016 eV in r²SCAN+rVV10 (1.4% of their mean size), by 0.009 eV or less in HSE06-D3(BJ) and RPBE (under 1%), and by 0.031 eV in rev-vdW-DF2 (3%). In the 38 quickest of 64 cases that were repeated whole, r²SCAN+rVV10's values differed by a median 0.013 eV (1%). But three of those searches ended with another path or site, and had values up to fourfold, or 1.5 eV, apart. RPBE has no dispersion term, so can put a state that dispersion binds, as it does a large adsorbed molecule, far too high. The methods' agreement is therefore also counted without it."}], "members": [{"member": "4H-SiC(0001), with one H on each top Si atom", "note": "Its own record lists a doubt.", "r²SCAN+rVV10": 3.43, "HSE06-D3(BJ)": 3.29, "rev-vdW-DF2": 3.26, "RPBE": 3.69}, {"member": "4H-SiC(0001), with one OH on each top Si atom", "note": "Its own record lists a doubt.", "r²SCAN+rVV10": 0.78, "HSE06-D3(BJ)": 0.8, "rev-vdW-DF2": 0.88, "RPBE": 1.86, "ωB97M-V on a cluster": 0.81}, {"member": "AlN(10-10), with one OH on each top Al and one H on each top N", "note": "Its own record lists a doubt.", "r²SCAN+rVV10": 0.92, "HSE06-D3(BJ)": 0.91, "rev-vdW-DF2": 0.83, "RPBE": 0.72}, {"member": "GaN(10-10), with one NH₂ on each top Ga and one H on each top N", "note": "Its own record lists a doubt.", "r²SCAN+rVV10": 0.96, "HSE06-D3(BJ)": 0.94, "rev-vdW-DF2": 0.88, "RPBE": 0.78}, {"member": "aminated monoclinic HfO₂(001), with 3.8 bridging NH₂ and 3.8 bridging OH per nm²", "note": "The path rises with no saddle."}, {"member": "amorphous HfO₂ with 6.7 OH per nm²", "note": "The path rises with no saddle."}, {"member": "chlorinated α-Al₂O₃(0001), with 5.1 terminal Cl and 5.1 bridging OH per nm²", "r²SCAN+rVV10": 2.05, "HSE06-D3(BJ)": 1.91, "rev-vdW-DF2": 1.93, "RPBE": 3.04}, {"member": "hydroxylated bixbyite In₂O₃(111), with 3.4 bridging OH per nm²", "note": "No path was found."}, {"member": "hydroxylated monoclinic HfO₂(-111), with 2.3 terminal OH, 2.3 bridging OH and 2.3 H₂O per nm²", "note": "Its own record lists a doubt.", "r²SCAN+rVV10": 0.95, "HSE06-D3(BJ)": 0.88, "rev-vdW-DF2": 0.81, "RPBE": 0.5}, {"member": "hydroxylated monoclinic HfO₂(001), with 7.6 bridging OH per nm²", "note": "Its own record lists a doubt.", "r²SCAN+rVV10": 1.61, "HSE06-D3(BJ)": 1.59, "rev-vdW-DF2": 1.39, "RPBE": 0.74}, {"member": "hydroxylated monoclinic ZrO₂(-111), with 2.3 terminal OH, 2.3 bridging OH and 2.3 H₂O per nm²", "note": "Its own record lists a doubt.", "r²SCAN+rVV10": 0.96, "HSE06-D3(BJ)": 0.91, "rev-vdW-DF2": 0.82, "RPBE": 0.55}, {"member": "hydroxylated monoclinic ZrO₂(001), with 7.5 bridging OH per nm²", "r²SCAN+rVV10": 1.31, "HSE06-D3(BJ)": 1.33, "rev-vdW-DF2": 1.2, "RPBE": 1.21}, {"member": "hydroxylated wurtzite ZnO(0001), with 5.6 bridging OH per nm²", "note": "No path was found."}, {"member": "hydroxylated α-Al₂O₃(0001), with 5.1 terminal OH and 5.1 bridging OH per nm²", "note": "Its own record lists a doubt.", "r²SCAN+rVV10": 0.7, "HSE06-D3(BJ)": 0.7, "rev-vdW-DF2": 0.67, "RPBE": 0.57}, {"member": "hydroxylated α-Al₂O₃(1-102), with 4.1 terminal OH and 4.1 bridging OH per nm²", "note": "No saddle was found, and the barrier is unknown."}], "agreement": {"margin": 0.03, "all methods but RPBE and ωB97M-V on a cluster": {"on_each_member's_sign": {"agree": 10, "disagree": 0}, "on_each_pair's_order": {"agree": 35, "disagree": 3, "too_close_to_tell": 7}}, "all methods": {"on_each_member's_sign": {"agree": 10, "disagree": 0}, "on_each_pair's_order": {"agree": 28, "disagree": 10, "too_close_to_tell": 7}}, "HSE06-D3(BJ) against r²SCAN+rVV10": {"on_each_member's_sign": {"agree": 10, "disagree": 0}, "on_each_pair's_order": {"agree": 39, "disagree": 0, "too_close_to_tell": 6}, "mean_difference": -0.041, "mean_absolute_difference_as_percent_of_the_mean_size": 3.6, "mean_absolute_difference_in_changes_between_members_as_percent_of_their_mean_size": 8.0}, "rev-vdW-DF2 against r²SCAN+rVV10": {"on_each_member's_sign": {"agree": 10, "disagree": 0}, "on_each_pair's_order": {"agree": 36, "disagree": 3, "too_close_to_tell": 6}, "mean_difference": -0.1, "mean_absolute_difference_as_percent_of_the_mean_size": 8.8, "mean_absolute_difference_in_changes_between_members_as_percent_of_their_mean_size": 11.4}, "RPBE against r²SCAN+rVV10": {"on_each_member's_sign": {"agree": 10, "disagree": 0}, "on_each_pair's_order": {"agree": 29, "disagree": 10, "too_close_to_tell": 6}, "mean_difference": -0.001, "mean_absolute_difference_as_percent_of_the_mean_size": 34.2, "mean_absolute_difference_in_changes_between_members_as_percent_of_their_mean_size": 82.5}}}, {"quantity": "the largest rise on the whole way from the reactants to the products, any desorption included, in eV", "methods_and_checks": [{"for": ["4H-SiC(0001), with one H on each top Si atom"], "about": "Plane-wave PAW DFT on slabs in VASP 6.6.1, with no zero-point terms. A learned potential proposed the structures, r²SCAN+rVV10 converged them, and any other method is a single point on those. This sort of step hasn't been checked against measurements. Where 17 of our saddles' energies from the gas were set against experiments, mostly for small molecules on silicon and metals, r²SCAN+rVV10 was off by 0.38 eV on average (70% of their mean size), and too low in 16. On the same structures the error was 0.30 eV (55%) in rev-vdW-DF2, 0.28 eV (51%) in RPBE. These checks, and any counts of repeated searches, are from calculations in our DFT code, another code. On our DFT code's structures for 81 cases, VASP's barriers and energies differed from that code's by a mean 0.016 eV in r²SCAN+rVV10 (1.4% of their mean size), by 0.009 eV or less in HSE06-D3(BJ) and RPBE (under 1%), and by 0.031 eV in rev-vdW-DF2 (3%). In the 38 quickest of 64 cases that were repeated whole, r²SCAN+rVV10's values differed by a median 0.013 eV (1%). But three of those searches ended with another path or site, and had values up to fourfold, or 1.5 eV, apart. RPBE has no dispersion term, so can put a state that dispersion binds, as it does a large adsorbed molecule, far too high. The methods' agreement is therefore also counted without it. A value “on a cluster” is a hybrid's on the slab, corrected to the named method on a cluster that is cut from it, and so isn't independent of that hybrid's."}, {"for": ["4H-SiC(0001), with one OH on each top Si atom"], "about": "Plane-wave PAW DFT on slabs in VASP 6.6.1, with no zero-point terms. A learned potential proposed the structures, r²SCAN+rVV10 converged them, and any other method is a single point on those. This sort of step missed our check against measurements. Against 4 measured apparent activation energies, of silanes with silica's OH and of water with Al–CH₃, with zero-point terms added, r²SCAN+rVV10 was off by 0.27 eV on average (31% of their mean size), and too low in 2. On the same structures the error was 0.26 eV (30%) in HSE06-D3(BJ), 0.28 eV (33%) in rev-vdW-DF2, 0.48 eV (56%) in RPBE. Of 5 differences over 0.3 eV between those cases, r²SCAN+rVV10 had the right sign in 3, and was off by 0.45 eV (55%) on average. One reference was measured in supercritical CO₂, and one is our slope through two measured rates. No barrier of a metal precursor, or on a nitride, was checked. As a rough test of energies, one molecule's ligand exchanges in r²SCAN+rVV10 released this share of a whole cycle's measured heat, which includes the film's condensation: 72% for Al₂O₃. These checks, and any counts of repeated searches, are from calculations in our DFT code, another code. On our DFT code's structures for 81 cases, VASP's barriers and energies differed from that code's by a mean 0.016 eV in r²SCAN+rVV10 (1.4% of their mean size), by 0.009 eV or less in HSE06-D3(BJ) and RPBE (under 1%), and by 0.031 eV in rev-vdW-DF2 (3%). In the 38 quickest of 64 cases that were repeated whole, r²SCAN+rVV10's values differed by a median 0.013 eV (1%). But three of those searches ended with another path or site, and had values up to fourfold, or 1.5 eV, apart. RPBE has no dispersion term, so can put a state that dispersion binds, as it does a large adsorbed molecule, far too high. The methods' agreement is therefore also counted without it. A value “on a cluster” is a hybrid's on the slab, corrected to the named method on a cluster that is cut from it, and so isn't independent of that hybrid's."}, {"for": ["AlN(10-10), with one OH on each top Al and one H on each top N", "GaN(10-10), with one NH₂ on each top Ga and one H on each top N", "aminated monoclinic HfO₂(001), with 3.8 bridging NH₂ and 3.8 bridging OH per nm²", "amorphous HfO₂ with 6.7 OH per nm²", "chlorinated α-Al₂O₃(0001), with 5.1 terminal Cl and 5.1 bridging OH per nm²", "hydroxylated bixbyite In₂O₃(111), with 3.4 bridging OH per nm²", "hydroxylated monoclinic HfO₂(-111), with 2.3 terminal OH, 2.3 bridging OH and 2.3 H₂O per nm²", "hydroxylated monoclinic HfO₂(001), with 7.6 bridging OH per nm²", "hydroxylated monoclinic ZrO₂(-111), with 2.3 terminal OH, 2.3 bridging OH and 2.3 H₂O per nm²", "hydroxylated monoclinic ZrO₂(001), with 7.5 bridging OH per nm²", "hydroxylated wurtzite ZnO(0001), with 5.6 bridging OH per nm²", "hydroxylated α-Al₂O₃(0001), with 5.1 terminal OH and 5.1 bridging OH per nm²", "hydroxylated α-Al₂O₃(1-102), with 4.1 terminal OH and 4.1 bridging OH per nm²"], "about": "Plane-wave PAW DFT on slabs in VASP 6.6.1, with no zero-point terms. A learned potential proposed the structures, r²SCAN+rVV10 converged them, and any other method is a single point on those. This sort of step missed our check against measurements. Against 4 measured apparent activation energies, of silanes with silica's OH and of water with Al–CH₃, with zero-point terms added, r²SCAN+rVV10 was off by 0.27 eV on average (31% of their mean size), and too low in 2. On the same structures the error was 0.26 eV (30%) in HSE06-D3(BJ), 0.28 eV (33%) in rev-vdW-DF2, 0.48 eV (56%) in RPBE. Of 5 differences over 0.3 eV between those cases, r²SCAN+rVV10 had the right sign in 3, and was off by 0.45 eV (55%) on average. One reference was measured in supercritical CO₂, and one is our slope through two measured rates. No barrier of a metal precursor, or on a nitride, was checked. As a rough test of energies, one molecule's ligand exchanges in r²SCAN+rVV10 released this share of a whole cycle's measured heat, which includes the film's condensation: 72% for Al₂O₃. These checks, and any counts of repeated searches, are from calculations in our DFT code, another code. On our DFT code's structures for 81 cases, VASP's barriers and energies differed from that code's by a mean 0.016 eV in r²SCAN+rVV10 (1.4% of their mean size), by 0.009 eV or less in HSE06-D3(BJ) and RPBE (under 1%), and by 0.031 eV in rev-vdW-DF2 (3%). In the 38 quickest of 64 cases that were repeated whole, r²SCAN+rVV10's values differed by a median 0.013 eV (1%). But three of those searches ended with another path or site, and had values up to fourfold, or 1.5 eV, apart. RPBE has no dispersion term, so can put a state that dispersion binds, as it does a large adsorbed molecule, far too high. The methods' agreement is therefore also counted without it."}], "members": [{"member": "4H-SiC(0001), with one H on each top Si atom", "note": "Its own record lists a doubt.", "r²SCAN+rVV10": 3.43, "HSE06-D3(BJ)": 3.29, "rev-vdW-DF2": 3.26, "RPBE": 3.81}, {"member": "4H-SiC(0001), with one OH on each top Si atom", "note": "Its own record lists a doubt.", "r²SCAN+rVV10": 0.78, "HSE06-D3(BJ)": 0.8, "rev-vdW-DF2": 0.88, "RPBE": 2.09, "ωB97M-V on a cluster": 0.81}, {"member": "AlN(10-10), with one OH on each top Al and one H on each top N", "note": "Its own record lists a doubt.", "r²SCAN+rVV10": 0.92, "HSE06-D3(BJ)": 0.91, "rev-vdW-DF2": 0.83, "RPBE": 0.72}, {"member": "GaN(10-10), with one NH₂ on each top Ga and one H on each top N", "note": "Its own record lists a doubt.", "r²SCAN+rVV10": 1.23, "HSE06-D3(BJ)": 1.14, "rev-vdW-DF2": 1.1, "RPBE": 0.78}, {"member": "aminated monoclinic HfO₂(001), with 3.8 bridging NH₂ and 3.8 bridging OH per nm²", "note": "Its value was withheld."}, {"member": "amorphous HfO₂ with 6.7 OH per nm²", "note": "No saddle was found. Its own record lists a doubt. A deeper minimum, in which a bond had already parted, isn't counted. Its path starts with a bond already parted, so its barrier may be only a later part's. Its largest rise ends at a product far above its lowest. It lies at whichever site of one amorphous patch its own search chose, so a difference from another member can be that of their sites.", "r²SCAN+rVV10": 1.39, "HSE06-D3(BJ)": 1.28, "rev-vdW-DF2": 1.12, "RPBE": 0.1}, {"member": "chlorinated α-Al₂O₃(0001), with 5.1 terminal Cl and 5.1 bridging OH per nm²", "r²SCAN+rVV10": 2.05, "HSE06-D3(BJ)": 1.91, "rev-vdW-DF2": 1.93, "RPBE": 3.16}, {"member": "hydroxylated bixbyite In₂O₃(111), with 3.4 bridging OH per nm²", "note": "No path was found."}, {"member": "hydroxylated monoclinic HfO₂(-111), with 2.3 terminal OH, 2.3 bridging OH and 2.3 H₂O per nm²", "note": "Its own record lists a doubt.", "r²SCAN+rVV10": 0.95, "HSE06-D3(BJ)": 0.98, "rev-vdW-DF2": 0.81, "RPBE": 0.66}, {"member": "hydroxylated monoclinic HfO₂(001), with 7.6 bridging OH per nm²", "note": "Its own record lists a doubt.", "r²SCAN+rVV10": 1.61, "HSE06-D3(BJ)": 1.59, "rev-vdW-DF2": 1.39, "RPBE": 0.74}, {"member": "hydroxylated monoclinic ZrO₂(-111), with 2.3 terminal OH, 2.3 bridging OH and 2.3 H₂O per nm²", "note": "Its own record lists a doubt.", "r²SCAN+rVV10": 0.96, "HSE06-D3(BJ)": 0.94, "rev-vdW-DF2": 0.82, "RPBE": 0.69}, {"member": "hydroxylated monoclinic ZrO₂(001), with 7.5 bridging OH per nm²", "r²SCAN+rVV10": 1.31, "HSE06-D3(BJ)": 1.33, "rev-vdW-DF2": 1.2, "RPBE": 1.21}, {"member": "hydroxylated wurtzite ZnO(0001), with 5.6 bridging OH per nm²", "note": "No path was found."}, {"member": "hydroxylated α-Al₂O₃(0001), with 5.1 terminal OH and 5.1 bridging OH per nm²", "note": "Its own record lists a doubt.", "r²SCAN+rVV10": 0.7, "HSE06-D3(BJ)": 0.7, "rev-vdW-DF2": 0.67, "RPBE": 0.8}, {"member": "hydroxylated α-Al₂O₃(1-102), with 4.1 terminal OH and 4.1 bridging OH per nm²", "note": "No saddle was found, and the barrier is unknown."}], "agreement": {"margin": 0.03, "all methods but RPBE and ωB97M-V on a cluster": {"on_each_member's_sign": {"agree": 11, "disagree": 0}, "on_each_pair's_order": {"agree": 47, "disagree": 4, "too_close_to_tell": 4}}, "all methods": {"on_each_member's_sign": {"agree": 11, "disagree": 0}, "on_each_pair's_order": {"agree": 31, "disagree": 20, "too_close_to_tell": 4}}, "HSE06-D3(BJ) against r²SCAN+rVV10": {"on_each_member's_sign": {"agree": 11, "disagree": 0}, "on_each_pair's_order": {"agree": 51, "disagree": 1, "too_close_to_tell": 3}, "mean_difference": -0.0418, "mean_absolute_difference_as_percent_of_the_mean_size": 3.9, "mean_absolute_difference_in_changes_between_members_as_percent_of_their_mean_size": 9.4}, "rev-vdW-DF2 against r²SCAN+rVV10": {"on_each_member's_sign": {"agree": 11, "disagree": 0}, "on_each_pair's_order": {"agree": 47, "disagree": 4, "too_close_to_tell": 4}, "mean_difference": -0.12, "mean_absolute_difference_as_percent_of_the_mean_size": 9.9, "mean_absolute_difference_in_changes_between_members_as_percent_of_their_mean_size": 13.3}, "RPBE against r²SCAN+rVV10": {"on_each_member's_sign": {"agree": 11, "disagree": 0}, "on_each_pair's_order": {"agree": 31, "disagree": 19, "too_close_to_tell": 5}, "mean_difference": -0.0518, "mean_absolute_difference_as_percent_of_the_mean_size": 41.6, "mean_absolute_difference_in_changes_between_members_as_percent_of_their_mean_size": 110.6}}}, {"quantity": "the saddle's energy from the gas, in eV", "methods_and_checks": [{"for": ["4H-SiC(0001), with one H on each top Si atom"], "about": "Plane-wave PAW DFT on slabs in VASP 6.6.1, with no zero-point terms. A learned potential proposed the structures, r²SCAN+rVV10 converged them, and any other method is a single point on those. This sort of step hasn't been checked against measurements. Where 17 of our saddles' energies from the gas were set against experiments, mostly for small molecules on silicon and metals, r²SCAN+rVV10 was off by 0.38 eV on average (70% of their mean size), and too low in 16. On the same structures the error was 0.30 eV (55%) in rev-vdW-DF2, 0.28 eV (51%) in RPBE. These checks, and any counts of repeated searches, are from calculations in our DFT code, another code. On our DFT code's structures for 81 cases, VASP's barriers and energies differed from that code's by a mean 0.016 eV in r²SCAN+rVV10 (1.4% of their mean size), by 0.009 eV or less in HSE06-D3(BJ) and RPBE (under 1%), and by 0.031 eV in rev-vdW-DF2 (3%). In the 38 quickest of 64 cases that were repeated whole, r²SCAN+rVV10's values differed by a median 0.013 eV (1%). But three of those searches ended with another path or site, and had values up to fourfold, or 1.5 eV, apart. RPBE has no dispersion term, so can put a state that dispersion binds, as it does a large adsorbed molecule, far too high. The methods' agreement is therefore also counted without it. A value “on a cluster” is a hybrid's on the slab, corrected to the named method on a cluster that is cut from it, and so isn't independent of that hybrid's."}, {"for": ["4H-SiC(0001), with one OH on each top Si atom"], "about": "Plane-wave PAW DFT on slabs in VASP 6.6.1, with no zero-point terms. A learned potential proposed the structures, r²SCAN+rVV10 converged them, and any other method is a single point on those. This sort of step missed our check against measurements. Against 4 measured apparent activation energies, of silanes with silica's OH and of water with Al–CH₃, with zero-point terms added, r²SCAN+rVV10 was off by 0.27 eV on average (31% of their mean size), and too low in 2. On the same structures the error was 0.26 eV (30%) in HSE06-D3(BJ), 0.28 eV (33%) in rev-vdW-DF2, 0.48 eV (56%) in RPBE. Of 5 differences over 0.3 eV between those cases, r²SCAN+rVV10 had the right sign in 3, and was off by 0.45 eV (55%) on average. One reference was measured in supercritical CO₂, and one is our slope through two measured rates. No barrier of a metal precursor, or on a nitride, was checked. As a rough test of energies, one molecule's ligand exchanges in r²SCAN+rVV10 released this share of a whole cycle's measured heat, which includes the film's condensation: 72% for Al₂O₃. These checks, and any counts of repeated searches, are from calculations in our DFT code, another code. On our DFT code's structures for 81 cases, VASP's barriers and energies differed from that code's by a mean 0.016 eV in r²SCAN+rVV10 (1.4% of their mean size), by 0.009 eV or less in HSE06-D3(BJ) and RPBE (under 1%), and by 0.031 eV in rev-vdW-DF2 (3%). In the 38 quickest of 64 cases that were repeated whole, r²SCAN+rVV10's values differed by a median 0.013 eV (1%). But three of those searches ended with another path or site, and had values up to fourfold, or 1.5 eV, apart. RPBE has no dispersion term, so can put a state that dispersion binds, as it does a large adsorbed molecule, far too high. The methods' agreement is therefore also counted without it. A value “on a cluster” is a hybrid's on the slab, corrected to the named method on a cluster that is cut from it, and so isn't independent of that hybrid's."}, {"for": ["AlN(10-10), with one OH on each top Al and one H on each top N", "GaN(10-10), with one NH₂ on each top Ga and one H on each top N", "aminated monoclinic HfO₂(001), with 3.8 bridging NH₂ and 3.8 bridging OH per nm²", "amorphous HfO₂ with 6.7 OH per nm²", "chlorinated α-Al₂O₃(0001), with 5.1 terminal Cl and 5.1 bridging OH per nm²", "hydroxylated bixbyite In₂O₃(111), with 3.4 bridging OH per nm²", "hydroxylated monoclinic HfO₂(-111), with 2.3 terminal OH, 2.3 bridging OH and 2.3 H₂O per nm²", "hydroxylated monoclinic HfO₂(001), with 7.6 bridging OH per nm²", "hydroxylated monoclinic ZrO₂(-111), with 2.3 terminal OH, 2.3 bridging OH and 2.3 H₂O per nm²", "hydroxylated monoclinic ZrO₂(001), with 7.5 bridging OH per nm²", "hydroxylated wurtzite ZnO(0001), with 5.6 bridging OH per nm²", "hydroxylated α-Al₂O₃(0001), with 5.1 terminal OH and 5.1 bridging OH per nm²", "hydroxylated α-Al₂O₃(1-102), with 4.1 terminal OH and 4.1 bridging OH per nm²"], "about": "Plane-wave PAW DFT on slabs in VASP 6.6.1, with no zero-point terms. A learned potential proposed the structures, r²SCAN+rVV10 converged them, and any other method is a single point on those. This sort of step missed our check against measurements. Against 4 measured apparent activation energies, of silanes with silica's OH and of water with Al–CH₃, with zero-point terms added, r²SCAN+rVV10 was off by 0.27 eV on average (31% of their mean size), and too low in 2. On the same structures the error was 0.26 eV (30%) in HSE06-D3(BJ), 0.28 eV (33%) in rev-vdW-DF2, 0.48 eV (56%) in RPBE. Of 5 differences over 0.3 eV between those cases, r²SCAN+rVV10 had the right sign in 3, and was off by 0.45 eV (55%) on average. One reference was measured in supercritical CO₂, and one is our slope through two measured rates. No barrier of a metal precursor, or on a nitride, was checked. As a rough test of energies, one molecule's ligand exchanges in r²SCAN+rVV10 released this share of a whole cycle's measured heat, which includes the film's condensation: 72% for Al₂O₃. These checks, and any counts of repeated searches, are from calculations in our DFT code, another code. On our DFT code's structures for 81 cases, VASP's barriers and energies differed from that code's by a mean 0.016 eV in r²SCAN+rVV10 (1.4% of their mean size), by 0.009 eV or less in HSE06-D3(BJ) and RPBE (under 1%), and by 0.031 eV in rev-vdW-DF2 (3%). In the 38 quickest of 64 cases that were repeated whole, r²SCAN+rVV10's values differed by a median 0.013 eV (1%). But three of those searches ended with another path or site, and had values up to fourfold, or 1.5 eV, apart. RPBE has no dispersion term, so can put a state that dispersion binds, as it does a large adsorbed molecule, far too high. The methods' agreement is therefore also counted without it."}], "members": [{"member": "4H-SiC(0001), with one H on each top Si atom", "note": "Its own record lists a doubt.", "r²SCAN+rVV10": 3.12, "HSE06-D3(BJ)": 2.79, "rev-vdW-DF2": 2.94, "RPBE": 3.81}, {"member": "4H-SiC(0001), with one OH on each top Si atom", "note": "Its own record lists a doubt.", "r²SCAN+rVV10": 0.36, "HSE06-D3(BJ)": 0.28, "rev-vdW-DF2": 0.51, "RPBE": 2.09, "ωB97M-V on a cluster": 0.31}, {"member": "AlN(10-10), with one OH on each top Al and one H on each top N", "note": "Its own record lists a doubt.", "r²SCAN+rVV10": -0.8, "HSE06-D3(BJ)": -0.98, "rev-vdW-DF2": -0.61, "RPBE": 0.74}, {"member": "GaN(10-10), with one NH₂ on each top Ga and one H on each top N", "note": "Its own record lists a doubt.", "r²SCAN+rVV10": -0.95, "HSE06-D3(BJ)": -1.2, "rev-vdW-DF2": -0.72, "RPBE": 0.6}, {"member": "aminated monoclinic HfO₂(001), with 3.8 bridging NH₂ and 3.8 bridging OH per nm²", "note": "The path rises with no saddle."}, {"member": "amorphous HfO₂ with 6.7 OH per nm²", "note": "The path rises with no saddle."}, {"member": "chlorinated α-Al₂O₃(0001), with 5.1 terminal Cl and 5.1 bridging OH per nm²", "r²SCAN+rVV10": 1.79, "HSE06-D3(BJ)": 1.53, "rev-vdW-DF2": 1.69, "RPBE": 3.16}, {"member": "hydroxylated bixbyite In₂O₃(111), with 3.4 bridging OH per nm²", "note": "No path was found."}, {"member": "hydroxylated monoclinic HfO₂(-111), with 2.3 terminal OH, 2.3 bridging OH and 2.3 H₂O per nm²", "note": "Its own record lists a doubt.", "r²SCAN+rVV10": -1.25, "HSE06-D3(BJ)": -1.51, "rev-vdW-DF2": -0.92, "RPBE": 0.66}, {"member": "hydroxylated monoclinic HfO₂(001), with 7.6 bridging OH per nm²", "note": "Its own record lists a doubt.", "r²SCAN+rVV10": -0.59, "HSE06-D3(BJ)": -0.83, "rev-vdW-DF2": -0.42, "RPBE": 0.69}, {"member": "hydroxylated monoclinic ZrO₂(-111), with 2.3 terminal OH, 2.3 bridging OH and 2.3 H₂O per nm²", "note": "Its own record lists a doubt.", "r²SCAN+rVV10": -1.28, "HSE06-D3(BJ)": -1.54, "rev-vdW-DF2": -0.94, "RPBE": 0.69}, {"member": "hydroxylated monoclinic ZrO₂(001), with 7.5 bridging OH per nm²", "r²SCAN+rVV10": -0.84, "HSE06-D3(BJ)": -1.08, "rev-vdW-DF2": -0.59, "RPBE": 1.2}, {"member": "hydroxylated wurtzite ZnO(0001), with 5.6 bridging OH per nm²", "note": "No path was found."}, {"member": "hydroxylated α-Al₂O₃(0001), with 5.1 terminal OH and 5.1 bridging OH per nm²", "note": "Its own record lists a doubt.", "r²SCAN+rVV10": -0.4, "HSE06-D3(BJ)": -0.51, "rev-vdW-DF2": -0.27, "RPBE": 0.8}, {"member": "hydroxylated α-Al₂O₃(1-102), with 4.1 terminal OH and 4.1 bridging OH per nm²", "note": "No saddle was found, and the barrier is unknown."}], "agreement": {"margin": 0.03, "all methods but RPBE and ωB97M-V on a cluster": {"on_each_member's_sign": {"agree": 10, "disagree": 0}, "on_each_pair's_order": {"agree": 43, "disagree": 0, "too_close_to_tell": 2}}, "all methods": {"on_each_member's_sign": {"agree": 3, "disagree": 7}, "on_each_pair's_order": {"agree": 36, "disagree": 6, "too_close_to_tell": 3}}, "HSE06-D3(BJ) against r²SCAN+rVV10": {"on_each_member's_sign": {"agree": 10, "disagree": 0}, "on_each_pair's_order": {"agree": 44, "disagree": 0, "too_close_to_tell": 1}, "mean_difference": -0.221, "mean_absolute_difference_as_percent_of_the_mean_size": 19.4, "mean_absolute_difference_in_changes_between_members_as_percent_of_their_mean_size": 5.5}, "rev-vdW-DF2 against r²SCAN+rVV10": {"on_each_member's_sign": {"agree": 10, "disagree": 0}, "on_each_pair's_order": {"agree": 43, "disagree": 0, "too_close_to_tell": 2}, "mean_difference": 0.151, "mean_absolute_difference_as_percent_of_the_mean_size": 18.2, "mean_absolute_difference_in_changes_between_members_as_percent_of_their_mean_size": 12.4}, "RPBE against r²SCAN+rVV10": {"on_each_member's_sign": {"agree": 3, "disagree": 7}, "on_each_pair's_order": {"agree": 36, "disagree": 6, "too_close_to_tell": 3}, "mean_difference": 1.53, "mean_absolute_difference_as_percent_of_the_mean_size": 134.3, "mean_absolute_difference_in_changes_between_members_as_percent_of_their_mean_size": 31.6}}}, {"quantity": "the adsorption energy, in eV", "methods_and_checks": [{"for": ["4H-SiC(0001), with one H on each top Si atom"], "about": "Plane-wave PAW DFT on slabs in VASP 6.6.1, with no zero-point terms. A learned potential proposed the structures, r²SCAN+rVV10 converged them, and any other method is a single point on those. This sort of step hasn't been checked against measurements. Where 17 of our saddles' energies from the gas were set against experiments, mostly for small molecules on silicon and metals, r²SCAN+rVV10 was off by 0.38 eV on average (70% of their mean size), and too low in 16. On the same structures the error was 0.30 eV (55%) in rev-vdW-DF2, 0.28 eV (51%) in RPBE. These checks, and any counts of repeated searches, are from calculations in our DFT code, another code. On our DFT code's structures for 81 cases, VASP's barriers and energies differed from that code's by a mean 0.016 eV in r²SCAN+rVV10 (1.4% of their mean size), by 0.009 eV or less in HSE06-D3(BJ) and RPBE (under 1%), and by 0.031 eV in rev-vdW-DF2 (3%). In the 38 quickest of 64 cases that were repeated whole, r²SCAN+rVV10's values differed by a median 0.013 eV (1%). But three of those searches ended with another path or site, and had values up to fourfold, or 1.5 eV, apart. RPBE has no dispersion term, so can put a state that dispersion binds, as it does a large adsorbed molecule, far too high. The methods' agreement is therefore also counted without it. A value “on a cluster” is a hybrid's on the slab, corrected to the named method on a cluster that is cut from it, and so isn't independent of that hybrid's."}, {"for": ["4H-SiC(0001), with one OH on each top Si atom"], "about": "Plane-wave PAW DFT on slabs in VASP 6.6.1, with no zero-point terms. A learned potential proposed the structures, r²SCAN+rVV10 converged them, and any other method is a single point on those. This sort of step missed our check against measurements. Against 4 measured apparent activation energies, of silanes with silica's OH and of water with Al–CH₃, with zero-point terms added, r²SCAN+rVV10 was off by 0.27 eV on average (31% of their mean size), and too low in 2. On the same structures the error was 0.26 eV (30%) in HSE06-D3(BJ), 0.28 eV (33%) in rev-vdW-DF2, 0.48 eV (56%) in RPBE. Of 5 differences over 0.3 eV between those cases, r²SCAN+rVV10 had the right sign in 3, and was off by 0.45 eV (55%) on average. One reference was measured in supercritical CO₂, and one is our slope through two measured rates. No barrier of a metal precursor, or on a nitride, was checked. As a rough test of energies, one molecule's ligand exchanges in r²SCAN+rVV10 released this share of a whole cycle's measured heat, which includes the film's condensation: 72% for Al₂O₃. These checks, and any counts of repeated searches, are from calculations in our DFT code, another code. On our DFT code's structures for 81 cases, VASP's barriers and energies differed from that code's by a mean 0.016 eV in r²SCAN+rVV10 (1.4% of their mean size), by 0.009 eV or less in HSE06-D3(BJ) and RPBE (under 1%), and by 0.031 eV in rev-vdW-DF2 (3%). In the 38 quickest of 64 cases that were repeated whole, r²SCAN+rVV10's values differed by a median 0.013 eV (1%). But three of those searches ended with another path or site, and had values up to fourfold, or 1.5 eV, apart. RPBE has no dispersion term, so can put a state that dispersion binds, as it does a large adsorbed molecule, far too high. The methods' agreement is therefore also counted without it. A value “on a cluster” is a hybrid's on the slab, corrected to the named method on a cluster that is cut from it, and so isn't independent of that hybrid's."}, {"for": ["AlN(10-10), with one OH on each top Al and one H on each top N", "GaN(10-10), with one NH₂ on each top Ga and one H on each top N", "aminated monoclinic HfO₂(001), with 3.8 bridging NH₂ and 3.8 bridging OH per nm²", "amorphous HfO₂ with 6.7 OH per nm²", "chlorinated α-Al₂O₃(0001), with 5.1 terminal Cl and 5.1 bridging OH per nm²", "hydroxylated bixbyite In₂O₃(111), with 3.4 bridging OH per nm²", "hydroxylated monoclinic HfO₂(-111), with 2.3 terminal OH, 2.3 bridging OH and 2.3 H₂O per nm²", "hydroxylated monoclinic HfO₂(001), with 7.6 bridging OH per nm²", "hydroxylated monoclinic ZrO₂(-111), with 2.3 terminal OH, 2.3 bridging OH and 2.3 H₂O per nm²", "hydroxylated monoclinic ZrO₂(001), with 7.5 bridging OH per nm²", "hydroxylated α-Al₂O₃(0001), with 5.1 terminal OH and 5.1 bridging OH per nm²", "hydroxylated α-Al₂O₃(1-102), with 4.1 terminal OH and 4.1 bridging OH per nm²"], "about": "Plane-wave PAW DFT on slabs in VASP 6.6.1, with no zero-point terms. A learned potential proposed the structures, r²SCAN+rVV10 converged them, and any other method is a single point on those. This sort of step missed our check against measurements. Against 4 measured apparent activation energies, of silanes with silica's OH and of water with Al–CH₃, with zero-point terms added, r²SCAN+rVV10 was off by 0.27 eV on average (31% of their mean size), and too low in 2. On the same structures the error was 0.26 eV (30%) in HSE06-D3(BJ), 0.28 eV (33%) in rev-vdW-DF2, 0.48 eV (56%) in RPBE. Of 5 differences over 0.3 eV between those cases, r²SCAN+rVV10 had the right sign in 3, and was off by 0.45 eV (55%) on average. One reference was measured in supercritical CO₂, and one is our slope through two measured rates. No barrier of a metal precursor, or on a nitride, was checked. As a rough test of energies, one molecule's ligand exchanges in r²SCAN+rVV10 released this share of a whole cycle's measured heat, which includes the film's condensation: 72% for Al₂O₃. These checks, and any counts of repeated searches, are from calculations in our DFT code, another code. On our DFT code's structures for 81 cases, VASP's barriers and energies differed from that code's by a mean 0.016 eV in r²SCAN+rVV10 (1.4% of their mean size), by 0.009 eV or less in HSE06-D3(BJ) and RPBE (under 1%), and by 0.031 eV in rev-vdW-DF2 (3%). In the 38 quickest of 64 cases that were repeated whole, r²SCAN+rVV10's values differed by a median 0.013 eV (1%). But three of those searches ended with another path or site, and had values up to fourfold, or 1.5 eV, apart. RPBE has no dispersion term, so can put a state that dispersion binds, as it does a large adsorbed molecule, far too high. The methods' agreement is therefore also counted without it."}], "members": [{"member": "4H-SiC(0001), with one H on each top Si atom", "note": "Its own record lists a doubt.", "r²SCAN+rVV10": -0.31, "CCSD(T) on a cluster": -0.46, "HSE06-D3(BJ)": -0.5, "rev-vdW-DF2": -0.32, "RPBE": 0.12, "ωB97M-V on a cluster": -0.47}, {"member": "4H-SiC(0001), with one OH on each top Si atom", "note": "Its own record lists a doubt.", "r²SCAN+rVV10": -0.42, "HSE06-D3(BJ)": -0.52, "rev-vdW-DF2": -0.37, "RPBE": 0.23, "ωB97M-V on a cluster": -0.51}, {"member": "AlN(10-10), with one OH on each top Al and one H on each top N", "note": "Its own record lists a doubt.", "r²SCAN+rVV10": -1.72, "HSE06-D3(BJ)": -1.89, "rev-vdW-DF2": -1.44, "RPBE": 0.01}, {"member": "GaN(10-10), with one NH₂ on each top Ga and one H on each top N", "note": "Its own record lists a doubt.", "r²SCAN+rVV10": -1.91, "HSE06-D3(BJ)": -2.14, "rev-vdW-DF2": -1.6, "RPBE": -0.18}, {"member": "aminated monoclinic HfO₂(001), with 3.8 bridging NH₂ and 3.8 bridging OH per nm²", "note": "Its own record lists a doubt.", "r²SCAN+rVV10": -1.95, "HSE06-D3(BJ)": -2.21, "rev-vdW-DF2": -1.59, "RPBE": 0.09}, {"member": "amorphous HfO₂ with 6.7 OH per nm²", "note": "Its own record lists a doubt. A deeper minimum, in which a bond had already parted, isn't counted. Its path starts with a bond already parted, so its barrier may be only a later part's. Its largest rise ends at a product far above its lowest. It lies at whichever site of one amorphous patch its own search chose, so a difference from another member can be that of their sites.", "r²SCAN+rVV10": -2.14, "HSE06-D3(BJ)": -2.33, "rev-vdW-DF2": -1.75, "RPBE": -0.27}, {"member": "chlorinated α-Al₂O₃(0001), with 5.1 terminal Cl and 5.1 bridging OH per nm²", "r²SCAN+rVV10": -0.27, "HSE06-D3(BJ)": -0.38, "rev-vdW-DF2": -0.24, "RPBE": 0.12}, {"member": "hydroxylated bixbyite In₂O₃(111), with 3.4 bridging OH per nm²", "note": "Its own record lists a doubt. In its adsorbed state a bond of the surface's own has already changed.", "r²SCAN+rVV10": -2.74, "HSE06-D3(BJ)": -3.04, "rev-vdW-DF2": -2.14, "RPBE": -0.54}, {"member": "hydroxylated monoclinic HfO₂(-111), with 2.3 terminal OH, 2.3 bridging OH and 2.3 H₂O per nm²", "note": "Its own record lists a doubt. In its adsorbed state a bond of the surface's own has already changed.", "r²SCAN+rVV10": -2.21, "HSE06-D3(BJ)": -2.39, "rev-vdW-DF2": -1.73, "RPBE": 0.15}, {"member": "hydroxylated monoclinic HfO₂(001), with 7.6 bridging OH per nm²", "note": "Its own record lists a doubt.", "r²SCAN+rVV10": -2.2, "HSE06-D3(BJ)": -2.42, "rev-vdW-DF2": -1.81, "RPBE": -0.05}, {"member": "hydroxylated monoclinic ZrO₂(-111), with 2.3 terminal OH, 2.3 bridging OH and 2.3 H₂O per nm²", "note": "Its own record lists a doubt. In its adsorbed state a bond of the surface's own has already changed.", "r²SCAN+rVV10": -2.24, "HSE06-D3(BJ)": -2.44, "rev-vdW-DF2": -1.77, "RPBE": 0.14}, {"member": "hydroxylated monoclinic ZrO₂(001), with 7.5 bridging OH per nm²", "r²SCAN+rVV10": -2.15, "HSE06-D3(BJ)": -2.41, "rev-vdW-DF2": -1.79, "RPBE": -0.01}, {"member": "hydroxylated α-Al₂O₃(0001), with 5.1 terminal OH and 5.1 bridging OH per nm²", "note": "Its own record lists a doubt.", "r²SCAN+rVV10": -1.1, "HSE06-D3(BJ)": -1.21, "rev-vdW-DF2": -0.94, "RPBE": 0.23}, {"member": "hydroxylated α-Al₂O₃(1-102), with 4.1 terminal OH and 4.1 bridging OH per nm²", "note": "Its own record lists a doubt. ", "r²SCAN+rVV10": -1.69, "HSE06-D3(BJ)": -1.88, "rev-vdW-DF2": -1.41, "RPBE": -0.1}], "agreement": {"margin": 0.03, "all methods but CCSD(T) on a cluster and RPBE and ωB97M-V on a cluster": {"on_each_member's_sign": {"agree": 14, "disagree": 0}, "on_each_pair's_order": {"agree": 79, "disagree": 2, "too_close_to_tell": 10}}, "all methods": {"on_each_member's_sign": {"agree": 5, "disagree": 7, "too_close_to_tell": 2}, "on_each_pair's_order": {"agree": 52, "disagree": 26, "too_close_to_tell": 13}}, "HSE06-D3(BJ) against r²SCAN+rVV10": {"on_each_member's_sign": {"agree": 14, "disagree": 0}, "on_each_pair's_order": {"agree": 82, "disagree": 0, "too_close_to_tell": 9}, "mean_difference": -0.194, "mean_absolute_difference_as_percent_of_the_mean_size": 11.8, "mean_absolute_difference_in_changes_between_members_as_percent_of_their_mean_size": 7.7}, "rev-vdW-DF2 against r²SCAN+rVV10": {"on_each_member's_sign": {"agree": 14, "disagree": 0}, "on_each_pair's_order": {"agree": 80, "disagree": 2, "too_close_to_tell": 9}, "mean_difference": 0.296, "mean_absolute_difference_as_percent_of_the_mean_size": 18.1, "mean_absolute_difference_in_changes_between_members_as_percent_of_their_mean_size": 23.7}, "RPBE against r²SCAN+rVV10": {"on_each_member's_sign": {"agree": 5, "disagree": 7, "too_close_to_tell": 2}, "on_each_pair's_order": {"agree": 53, "disagree": 25, "too_close_to_tell": 13}, "mean_difference": 1.64, "mean_absolute_difference_as_percent_of_the_mean_size": 99.7, "mean_absolute_difference_in_changes_between_members_as_percent_of_their_mean_size": 87.4}, "ωB97M-V on a cluster against r²SCAN+rVV10": {"on_each_member's_sign": {"agree": 2, "disagree": 0}, "on_each_pair's_order": {"agree": 1, "disagree": 0}, "mean_difference": -0.125, "mean_absolute_difference_as_percent_of_the_mean_size": 34.2, "mean_absolute_difference_in_changes_between_members_as_percent_of_their_mean_size": 63.6}}}, {"quantity": "the reaction energy, in eV", "methods_and_checks": [{"for": ["4H-SiC(0001), with one H on each top Si atom"], "about": "Plane-wave PAW DFT on slabs in VASP 6.6.1, with no zero-point terms. A learned potential proposed the structures, r²SCAN+rVV10 converged them, and any other method is a single point on those. This sort of step hasn't been checked against measurements. Where 17 of our saddles' energies from the gas were set against experiments, mostly for small molecules on silicon and metals, r²SCAN+rVV10 was off by 0.38 eV on average (70% of their mean size), and too low in 16. On the same structures the error was 0.30 eV (55%) in rev-vdW-DF2, 0.28 eV (51%) in RPBE. These checks, and any counts of repeated searches, are from calculations in our DFT code, another code. On our DFT code's structures for 81 cases, VASP's barriers and energies differed from that code's by a mean 0.016 eV in r²SCAN+rVV10 (1.4% of their mean size), by 0.009 eV or less in HSE06-D3(BJ) and RPBE (under 1%), and by 0.031 eV in rev-vdW-DF2 (3%). In the 38 quickest of 64 cases that were repeated whole, r²SCAN+rVV10's values differed by a median 0.013 eV (1%). But three of those searches ended with another path or site, and had values up to fourfold, or 1.5 eV, apart. RPBE has no dispersion term, so can put a state that dispersion binds, as it does a large adsorbed molecule, far too high. The methods' agreement is therefore also counted without it. A value “on a cluster” is a hybrid's on the slab, corrected to the named method on a cluster that is cut from it, and so isn't independent of that hybrid's."}, {"for": ["4H-SiC(0001), with one OH on each top Si atom"], "about": "Plane-wave PAW DFT on slabs in VASP 6.6.1, with no zero-point terms. A learned potential proposed the structures, r²SCAN+rVV10 converged them, and any other method is a single point on those. This sort of step missed our check against measurements. Against 4 measured apparent activation energies, of silanes with silica's OH and of water with Al–CH₃, with zero-point terms added, r²SCAN+rVV10 was off by 0.27 eV on average (31% of their mean size), and too low in 2. On the same structures the error was 0.26 eV (30%) in HSE06-D3(BJ), 0.28 eV (33%) in rev-vdW-DF2, 0.48 eV (56%) in RPBE. Of 5 differences over 0.3 eV between those cases, r²SCAN+rVV10 had the right sign in 3, and was off by 0.45 eV (55%) on average. One reference was measured in supercritical CO₂, and one is our slope through two measured rates. No barrier of a metal precursor, or on a nitride, was checked. As a rough test of energies, one molecule's ligand exchanges in r²SCAN+rVV10 released this share of a whole cycle's measured heat, which includes the film's condensation: 72% for Al₂O₃. These checks, and any counts of repeated searches, are from calculations in our DFT code, another code. On our DFT code's structures for 81 cases, VASP's barriers and energies differed from that code's by a mean 0.016 eV in r²SCAN+rVV10 (1.4% of their mean size), by 0.009 eV or less in HSE06-D3(BJ) and RPBE (under 1%), and by 0.031 eV in rev-vdW-DF2 (3%). In the 38 quickest of 64 cases that were repeated whole, r²SCAN+rVV10's values differed by a median 0.013 eV (1%). But three of those searches ended with another path or site, and had values up to fourfold, or 1.5 eV, apart. RPBE has no dispersion term, so can put a state that dispersion binds, as it does a large adsorbed molecule, far too high. The methods' agreement is therefore also counted without it. A value “on a cluster” is a hybrid's on the slab, corrected to the named method on a cluster that is cut from it, and so isn't independent of that hybrid's."}, {"for": ["AlN(10-10), with one OH on each top Al and one H on each top N", "GaN(10-10), with one NH₂ on each top Ga and one H on each top N", "aminated monoclinic HfO₂(001), with 3.8 bridging NH₂ and 3.8 bridging OH per nm²", "amorphous HfO₂ with 6.7 OH per nm²", "chlorinated α-Al₂O₃(0001), with 5.1 terminal Cl and 5.1 bridging OH per nm²", "hydroxylated bixbyite In₂O₃(111), with 3.4 bridging OH per nm²", "hydroxylated monoclinic HfO₂(-111), with 2.3 terminal OH, 2.3 bridging OH and 2.3 H₂O per nm²", "hydroxylated monoclinic HfO₂(001), with 7.6 bridging OH per nm²", "hydroxylated monoclinic ZrO₂(-111), with 2.3 terminal OH, 2.3 bridging OH and 2.3 H₂O per nm²", "hydroxylated monoclinic ZrO₂(001), with 7.5 bridging OH per nm²", "hydroxylated wurtzite ZnO(0001), with 5.6 bridging OH per nm²", "hydroxylated α-Al₂O₃(0001), with 5.1 terminal OH and 5.1 bridging OH per nm²", "hydroxylated α-Al₂O₃(1-102), with 4.1 terminal OH and 4.1 bridging OH per nm²"], "about": "Plane-wave PAW DFT on slabs in VASP 6.6.1, with no zero-point terms. A learned potential proposed the structures, r²SCAN+rVV10 converged them, and any other method is a single point on those. This sort of step missed our check against measurements. Against 4 measured apparent activation energies, of silanes with silica's OH and of water with Al–CH₃, with zero-point terms added, r²SCAN+rVV10 was off by 0.27 eV on average (31% of their mean size), and too low in 2. On the same structures the error was 0.26 eV (30%) in HSE06-D3(BJ), 0.28 eV (33%) in rev-vdW-DF2, 0.48 eV (56%) in RPBE. Of 5 differences over 0.3 eV between those cases, r²SCAN+rVV10 had the right sign in 3, and was off by 0.45 eV (55%) on average. One reference was measured in supercritical CO₂, and one is our slope through two measured rates. No barrier of a metal precursor, or on a nitride, was checked. As a rough test of energies, one molecule's ligand exchanges in r²SCAN+rVV10 released this share of a whole cycle's measured heat, which includes the film's condensation: 72% for Al₂O₃. These checks, and any counts of repeated searches, are from calculations in our DFT code, another code. On our DFT code's structures for 81 cases, VASP's barriers and energies differed from that code's by a mean 0.016 eV in r²SCAN+rVV10 (1.4% of their mean size), by 0.009 eV or less in HSE06-D3(BJ) and RPBE (under 1%), and by 0.031 eV in rev-vdW-DF2 (3%). In the 38 quickest of 64 cases that were repeated whole, r²SCAN+rVV10's values differed by a median 0.013 eV (1%). But three of those searches ended with another path or site, and had values up to fourfold, or 1.5 eV, apart. RPBE has no dispersion term, so can put a state that dispersion binds, as it does a large adsorbed molecule, far too high. The methods' agreement is therefore also counted without it."}], "members": [{"member": "4H-SiC(0001), with one H on each top Si atom", "note": "Its own record lists a doubt.", "r²SCAN+rVV10": 2.05, "CCSD(T) on a cluster": 1.65, "HSE06-D3(BJ)": 1.57, "rev-vdW-DF2": 1.94, "RPBE": 2.47, "ωB97M-V on a cluster": 1.64}, {"member": "4H-SiC(0001), with one OH on each top Si atom", "note": "Its own record lists a doubt.", "r²SCAN+rVV10": -0.49, "HSE06-D3(BJ)": -0.65, "rev-vdW-DF2": -0.34, "RPBE": 0.62}, {"member": "AlN(10-10), with one OH on each top Al and one H on each top N", "note": "Its own record lists a doubt.", "r²SCAN+rVV10": -0.86, "HSE06-D3(BJ)": -1.11, "rev-vdW-DF2": -0.71, "RPBE": 0.08}, {"member": "GaN(10-10), with one NH₂ on each top Ga and one H on each top N", "note": "Its own record lists a doubt.", "r²SCAN+rVV10": -0.68, "HSE06-D3(BJ)": -1.0, "rev-vdW-DF2": -0.5, "RPBE": 0.48}, {"member": "aminated monoclinic HfO₂(001), with 3.8 bridging NH₂ and 3.8 bridging OH per nm²", "note": "Its own record lists a doubt.", "r²SCAN+rVV10": -0.71, "HSE06-D3(BJ)": -1.05, "rev-vdW-DF2": -0.44, "RPBE": 0.82}, {"member": "amorphous HfO₂ with 6.7 OH per nm²", "note": "Its own record lists a doubt. A deeper minimum, in which a bond had already parted, isn't counted. Its path starts with a bond already parted, so its barrier may be only a later part's. Its largest rise ends at a product far above its lowest. It lies at whichever site of one amorphous patch its own search chose, so a difference from another member can be that of their sites.", "r²SCAN+rVV10": -1.48, "HSE06-D3(BJ)": -1.7, "rev-vdW-DF2": -1.2, "RPBE": -0.28}, {"member": "chlorinated α-Al₂O₃(0001), with 5.1 terminal Cl and 5.1 bridging OH per nm²", "note": "In RPBE another of its products lies lower.", "r²SCAN+rVV10": 1.31, "HSE06-D3(BJ)": 1.01, "rev-vdW-DF2": 1.24, "RPBE": 3.24}, {"member": "hydroxylated bixbyite In₂O₃(111), with 3.4 bridging OH per nm²", "note": "Its own record lists a doubt.", "r²SCAN+rVV10": -1.08, "HSE06-D3(BJ)": -1.38, "rev-vdW-DF2": -0.91, "RPBE": -0.37}, {"member": "hydroxylated monoclinic HfO₂(-111), with 2.3 terminal OH, 2.3 bridging OH and 2.3 H₂O per nm²", "note": "Its own record lists a doubt.", "r²SCAN+rVV10": -1.48, "HSE06-D3(BJ)": -1.8, "rev-vdW-DF2": -1.16, "RPBE": 0.03}, {"member": "hydroxylated monoclinic HfO₂(001), with 7.6 bridging OH per nm²", "note": "Its own record lists a doubt.", "r²SCAN+rVV10": -1.6, "HSE06-D3(BJ)": -1.85, "rev-vdW-DF2": -1.34, "RPBE": -0.12}, {"member": "hydroxylated monoclinic ZrO₂(-111), with 2.3 terminal OH, 2.3 bridging OH and 2.3 H₂O per nm²", "note": "Its own record lists a doubt.", "r²SCAN+rVV10": -1.5, "HSE06-D3(BJ)": -1.77, "rev-vdW-DF2": -1.15, "RPBE": 0.24}, {"member": "hydroxylated monoclinic ZrO₂(001), with 7.5 bridging OH per nm²", "r²SCAN+rVV10": -1.59, "HSE06-D3(BJ)": -1.86, "rev-vdW-DF2": -1.34, "RPBE": -0.1}, {"member": "hydroxylated wurtzite ZnO(0001), with 5.6 bridging OH per nm²", "note": "Its own record lists a doubt.", "r²SCAN+rVV10": -2.71, "HSE06-D3(BJ)": -3.13, "rev-vdW-DF2": -2.48, "RPBE": -1.78}, {"member": "hydroxylated α-Al₂O₃(0001), with 5.1 terminal OH and 5.1 bridging OH per nm²", "note": "Its own record lists a doubt. In RPBE another of its products lies lower.", "r²SCAN+rVV10": -0.53, "HSE06-D3(BJ)": -0.73, "rev-vdW-DF2": -0.44, "RPBE": 0.14}, {"member": "hydroxylated α-Al₂O₃(1-102), with 4.1 terminal OH and 4.1 bridging OH per nm²", "note": "Its own record lists a doubt. ", "r²SCAN+rVV10": -1.73, "HSE06-D3(BJ)": -2.04, "rev-vdW-DF2": -1.41, "RPBE": -0.1}], "agreement": {"margin": 0.03, "all methods but CCSD(T) on a cluster and RPBE and ωB97M-V on a cluster": {"on_each_member's_sign": {"agree": 15, "disagree": 0}, "on_each_pair's_order": {"agree": 99, "disagree": 3, "too_close_to_tell": 3}}, "all methods": {"on_each_member's_sign": {"agree": 8, "disagree": 6, "too_close_to_tell": 1}, "on_each_pair's_order": {"agree": 83, "disagree": 18, "too_close_to_tell": 4}}, "HSE06-D3(BJ) against r²SCAN+rVV10": {"on_each_member's_sign": {"agree": 15, "disagree": 0}, "on_each_pair's_order": {"agree": 100, "disagree": 0, "too_close_to_tell": 5}, "mean_difference": -0.294, "mean_absolute_difference_as_percent_of_the_mean_size": 22.3, "mean_absolute_difference_in_changes_between_members_as_percent_of_their_mean_size": 7.2}, "rev-vdW-DF2 against r²SCAN+rVV10": {"on_each_member's_sign": {"agree": 15, "disagree": 0}, "on_each_pair's_order": {"agree": 99, "disagree": 0, "too_close_to_tell": 6}, "mean_difference": 0.189, "mean_absolute_difference_as_percent_of_the_mean_size": 16.2, "mean_absolute_difference_in_changes_between_members_as_percent_of_their_mean_size": 11.9}, "RPBE against r²SCAN+rVV10": {"on_each_member's_sign": {"agree": 8, "disagree": 6, "too_close_to_tell": 1}, "on_each_pair's_order": {"agree": 83, "disagree": 15, "too_close_to_tell": 7}, "mean_difference": 1.23, "mean_absolute_difference_as_percent_of_the_mean_size": 93.2, "mean_absolute_difference_in_changes_between_members_as_percent_of_their_mean_size": 40.6}}}]}